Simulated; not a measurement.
{"formula": "Ta6AlSi", "space_group": "Pm-3", "property": "electric field gradients and quadrupole couplings", "method": {"name": "r²SCAN", "program": "dft", "known_error": "In our tests on 74 crystals, 83 quadrupole couplings of various elements lay typically 10% from the measured ones, and within 25% four times in five, though small ones can be far off."}, "notes": ["The gradients are for atoms at rest. Vzz is the tensor's principal value of largest size. A coupling is the size of eQVzz/h, for the isotope's tabulated quadrupole moment Q (Stone, IAEA, INDC(NDS)-0833, 2021).", "Spin–orbit coupling is left out, which can move the gradients at and beside Ta. In our tests it moved some heavy elements' by next to nothing, and Bi's in Bi₂Se₃ by over half."], "structure": {"cell": {"a": 5.14}, "sites": [["Ta", "6f", 0.2514, 0, 0.5], ["Al", "1a", 0, 0, 0], ["Si", "1b", 0.5, 0.5, 0.5]], "relaxed_in": "r²SCAN", "starting_structure": "a guess, made by putting other elements into a structure that a learned potential had relaxed, and scaling its cell"}, "values": {"sites": {"Ta": {"Vzz_1e21_V_per_m2": 17.8, "asymmetry": 0.52, "Vzz_axis": "along ⟨100⟩ (towards a neighbouring Ta)", "isotope": "181Ta", "quadrupole_coupling_size_MHz": 1364, "highest_NQR_line_MHz": 284}, "Al": {"Vzz_1e21_V_per_m2": 0.0}, "Si": {"Vzz_1e21_V_per_m2": 0.0}}}, "ground_state": {"method": "r²SCAN", "program": "dft", "energy_above_hull_meV_per_atom": 132, "magnetic_order": "none"}, "notes_on_the_results": {"notes": ["By Löwdin's projections, Ta's d orbitals hold 4.15 electrons, and dxy + dx²−y² − (dxz + dyz)/2 − dz² is −0.11, with z along the axis of Vzz. These counts move charge from anions to cations, so they compare only between sites with like neighbours, and to about 0.03 electron. A positive imbalance makes Vzz more positive, but uneven p orbitals, which aren't counted, often outweigh it."]}, "run_times": {"this_property": ["r²SCAN single point with electric field gradients (8 atoms, 2,916 k-points): 8 s on 16 vCPUs (AMD EPYC).", "r²SCAN single point with electric field gradients (8 atoms, 1,372 k-points): 14 s on 4 vCPUs (AMD EPYC).", "r²SCAN single point (8 atoms, 686 k-points): 9 s on 4 vCPUs (AMD EPYC).", "Together these used 3.7 vCPU-minutes."]}}